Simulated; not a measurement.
{"formula": "AuTaTe5", "space_group": "Cmcm", "property": "band gap", "method": {"name": "HSE06, without phonons or spin–orbit coupling, but for the values that name the coupling", "program": "dft", "known_error": "In our tests HSE06 closed several narrow gaps, of up to 0.3 eV, and an optical one of 0.75 eV. A zero can also be false where the real crystal has a lower symmetry."}, "notes": ["The calculation keeps the crystal's symmetry, so it could miss a gap that needs orbitals or charges to order, or atoms to pair."], "values": {"band_gap_eV": 0.0, "band_gap_with_spin_orbit_eV": 0.0}, "structure": {"cell": {"a": 3.803, "b": 13.762, "c": 15.798}, "sites": [["Au", "4a", 0, 0, 0], ["Ta", "4c", 0, 0.5025, 0.25], ["Te", "4c", 0, 0.1578, 0.25], ["Te", "8f", 0, 0.1071, 0.6544], ["Te", "8f", 0, 0.395, 0.5875]], "relaxed_in": "r²SCAN+rVV10", "starting_structure": "a guess, made by putting other elements into another crystal's structure, and relaxing or resizing it with learned potentials"}, "ground_state": {"method": "r²SCAN+rVV10", "program": "dft", "energy_above_hull_meV_per_atom": 0, "band_gap_eV": 0.0, "band_gap_with_spin_orbit_eV": 0.0, "magnetic_order": "none"}, "notes_on_the_results": {"notes": ["When HSE06 is made self-consistent with spin–orbit coupling, there is still no gap."]}, "run_times": {"this_property": ["HSE06 single point with band energies (14 atoms, 40 k-points, bands at 9 k-points): 74 s on 32 vCPUs (Intel Xeon).", "HSE06 single point (14 atoms, 40 k-points): 24 s on 32 vCPUs (Intel Xeon).", "r²SCAN+SOC single point with band energies (14 atoms, 80 k-points, with a search for the band edges over many further k-points): 29 s on 16 vCPUs (AMD EPYC).", "HSE06+SOC single point with band energies (14 atoms, 40 k-points, bands at 4 k-points): 16 min on 8 vCPUs (Intel Xeon).", "r²SCAN single point (14 atoms, 24 k-points): 14 s on 4 vCPUs (Intel Xeon).", "r²SCAN single point (14 atoms, 324 k-points): 31 s on 16 vCPUs (Intel Xeon).", "r²SCAN single point with band energies (14 atoms, 180 k-points, bands at 130 k-points): 51 s on 16 vCPUs (Intel Xeon).", "Together these used 3.6 vCPU-hours."]}}